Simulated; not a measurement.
{"formula": "La2CuAu3", "space_group": "Fmmm", "property": "relaxed structure and formation energy", "method": {"name": "r²SCAN", "program": "our DFT code", "known_error": "On alloys and other crystals with few anions or none in our tests, it missed measured formation enthalpies by 0.05 eV per atom and volumes by 1.5% on average. Its competing phases and elements may have used any of our builds. Put on one zero, their energies agreed within 0.13 meV per atom in nine of ten, but about one magnetic run in fifty ended in another state."}, "notes": ["A learned potential took the relaxation's first steps, and DFT finished it. No distortion of lower symmetry was looked for, except any that an order of spins or orbitals brings, so the crystal may be unstable against one.", "The values with spin–orbit coupling rest on a further run, with no atom moved. All the others leave it out. In our tests on six compounds, our DFT code and VASP differed by 0.01 eV per atom on average in the coupling's effect on the formation energy.", "The hull is built from a list of measured and predicted phases of these elements, in the same method. Most of those were relaxed by a learned potential and then loosely by DFT, which in a few left the potential's cell as it was.", "In our tests the cohesive energies of 22 transition metals missed by 0.4 eV per atom on average, and a compound carries its elements' errors in proportion.", "The states at the Fermi level are averaged over about 0.1 eV.", "A label such as La1 counts that element's sites, in the structure's order.", "The formation energy is relative to double hcp La, fcc Cu and fcc Au."], "values": {"formation_energy_eV_per_atom": -0.753, "energy_above_hull_meV_per_atom": 0, "cohesive_energy_eV_per_atom": 4.42, "band_gap_eV": 0.0, "states_at_fermi_level_per_eV_per_atom": 0.66, "unenhanced_sommerfeld_coefficient_mJ_per_K2_per_mol_of_atoms": 1.55, "density_g_per_cm3": 10.99, "volume_Å3_per_atom": 23.49, "magnetic_order": "none", "formation_energy_with_spin_orbit_eV_per_atom": -0.773, "band_gap_with_spin_orbit_eV": 0.0, "states_at_fermi_level_with_spin_orbit_per_eV_per_atom": 0.63, "dimensions_of_bonding": 3, "is_polar": false, "nearest_neighbours_Å": {"Cu–Au": 2.56, "La–Au": 3.24}, "neighbours": {"La1": "8 Au at 3.24 Å, 4 Cu at 3.28 Å and 2 La at 3.79 Å", "La2": "10 Au (4 at 3.24, 2 at 3.35 and 4 at 3.36 Å), 2 Cu at 3.30 Å and 2 La at 3.75 and 3.83 Å", "Cu": "3 Au (2 at 2.56 and 1 at 2.57 Å) and 6 La (4 at 3.28 and 2 at 3.30 Å)", "Au1": "1 Cu at 2.57 Å, 2 Au at 2.79 Å and 6 La (4 at 3.24 and 2 at 3.35 Å)", "Au2": "1 Cu at 2.56 Å, 2 Au at 2.78 and 2.79 Å and 6 La (4 at 3.24 and 2 at 3.36 Å)"}, "lowest_mixture_of_other_formulas": [{"formula": "La3Cu2Au4", "space_group": "C2/m", "share_of_atoms": 0.75, "formation_energy_eV_per_atom": -0.705, "structure_is_from": "Alexandria"}, {"formula": "LaAu2", "space_group": "Imma", "share_of_atoms": 0.25, "formation_energy_eV_per_atom": -0.883, "structure_is_from": "the Materials Project"}], "energy_above_that_mixture_meV_per_atom": -4}, "structure": {"cell": {"a": 7.581, "b": 9.258, "c": 16.062}, "sites": [["La", "8f", 0.25, 0.25, 0.25], ["La", "8g", 0.2475, 0, 0], ["Cu", "8i", 0, 0, 0.333], ["Au", "8i", 0, 0, 0.1731], ["Au", "16m", 0, 0.2385, 0.4134]], "relaxed_in": "r²SCAN", "before_relaxation": {"source": "a calculated one from the Alexandria database", "space_group": "Fmmm", "cell": {"a": 7.59, "b": 9.304, "c": 16.275}, "sites": [["La", "8f", 0.25, 0.25, 0.25], ["La", "8g", 0.2479, 0, 0], ["Cu", "8i", 0, 0, 0.3325], ["Au", "8i", 0, 0, 0.1731], ["Au", "16m", 0, 0.2389, 0.4139]]}}, "notes_on_the_results": {"notes": ["Another structure of this formula, one from OQMD in space group Pmm2, lies 3 meV per atom above the crystal, which counts as a tie, and has nearly the same volume.", "No lower state came from starting with parallel or opposed spins."]}, "run_times": {"relaxation_and_ground_state": ["The learned potential PET-MAD, first guess at the structure, which DFT may not use (12 atoms): 16 s on 4 vCPUs (Intel Xeon).", "Our DFT code, r²SCAN single point, 8 runs (12 atoms): from 13 s (32 k-points, spin-polarised) to 48 s (128 k-points, spin-polarised, light settings) on 4 vCPUs (Intel Xeon), summing to 3.8 min.", "Our DFT code, r²SCAN single point, 4 runs (spin-polarised, light settings): from 23 s to 37 s (both of those: 24 atoms, 64 k-points) on 16 vCPUs (Intel Xeon), summing to 2.0 min.", "Our DFT code, r²SCAN relaxation, 2 runs (12 atoms, 4 steps): 16 s (189 k-points) and 20 s (297 k-points) on 16 vCPUs (Intel Xeon).", "Our DFT code, r²SCAN single point with band energies (12 atoms, 189 k-points, bands at 137 k-points): 31 s on 16 vCPUs (Intel Xeon).", "Our DFT code, r²SCAN single point with density of states (12 atoms, 75 k-points, 600-point k-mesh for the density of states): 11 s on 16 vCPUs (Intel Xeon).", "Our DFT code, r²SCAN+SOC single point with density of states (12 atoms, 75 k-points, 600-point k-mesh for the density of states): 49 s on 16 vCPUs (Intel Xeon).", "Together these used 83 vCPU-minutes."]}}